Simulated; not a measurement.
{"formula": "C13H9ClN4OS", "space_group": "P-1", "property": "effective masses", "method": {"name": "r²SCAN+rVV10 without spin–orbit coupling or phonons, as the bare bands' conductivity masses, averaged over each edge's carriers at 300 K", "program": "The DFT code and BoltzTraP2 26.3.1"}, "notes": ["A carrier's mass is the harmonic mean over directions.", "The distance to the next band is the least at one k-point, among the states within 0.1 eV of the edge.", "A density-of-states mass gives the effective density of states at 300 K, and can lie under the conductivity mass where a band isn't parabolic.", "Values are capped at 50 mₑ. A heavier mass is only rough, and the interpolation's noise can make it far too light.", "Coordinates of k are in the reciprocal axes of the conventional cell.", "The remaining notes are on the crystal's structure and ground state.", "In a crystal of molecules, the gap in r²SCAN+rVV10 was typically 35 to 45% narrower than by G₀W₀ in our tests."], "values": {"electron_mass_mₑ": 6.0, "electron_masses_by_direction_mₑ": {"at 3° from a": 2.1, "at 3° from the normal to the ac plane": 32, "normal to the ab plane": "over 50"}, "electron_density_of_states_mass_mₑ": 6.4, "effective_density_of_conduction_states_at_300_K_per_cm3": 4.1e+20, "conduction_bottom_at": "zone-boundary point k = (0.5, 0, 0)", "distance_to_the_next_conduction_band_eV": 0.18, "hole_mass_mₑ": 21, "hole_masses_by_direction_mₑ": {"at 19° from a": 11, "at 20° from the normal to the ac plane": 24, "at 3° from the normal to the ab plane": "over 50"}, "hole_density_of_states_mass_mₑ": 8.8, "effective_density_of_valence_states_at_300_K_per_cm3": 6.5e+20, "valence_top_at": "Γ", "distance_to_the_next_valence_band_eV": 0.22}, "structure": {"cell": {"a": 6.167, "b": 7.824, "c": 13.912, "alpha": 85.85, "beta": 77.84, "gamma": 68.73}, "sites": [["C", "2i", 0.0399, 0.0628, 0.1293], ["C", "2i", 0.0388, 0.7202, 0.0101], ["C", "2i", 0.0541, 1.0102, 0.7851], ["C", "2i", 0.0578, 0.3952, 0.6298], ["C", "2i", 0.1179, 0.8083, 0.9219], ["C", "2i", 0.1615, 0.2289, 0.49], ["C", "2i", 0.195, 0.3425, 0.8693], ["C", "2i", 0.2887, 0.3893, 0.6233], ["C", "2i", 0.3618, 0.7611, 0.886], ["C", "2i", 0.3525, 0.4817, 0.6975], ["C", "2i", 0.3981, 0.2129, 0.4749], ["C", "2i", 0.4351, 0.8426, 0.7997], ["C", "2i", 0.4609, 0.2952, 0.544], ["H", "2i", 0.0815, 0.5322, 0.3097], ["H", "2i", 0.0633, 0.8903, 0.257], ["H", "2i", 0.2303, 0.0218, 0.1039], ["H", "2i", 0.2045, 0.6, 0.7319], ["H", "2i", 0.3571, 0.7123, 0.4631], ["H", "2i", 0.3766, 0.1926, 0.2308], ["H", "2i", 0.4896, 0.6608, 0.9235], ["H", "2i", 0.5013, 0.5246, 0.6642], ["H", "2i", 0.4746, 0.8619, 0.588], ["O", "2i", 0.1968, 0.2274, 0.9473], ["N", "2i", 0.0058, 0.6849, 0.4357], ["N", "2i", 0.0185, 0.5459, 0.1365], ["N", "2i", 0.1691, 0.5875, 0.0576], ["N", "2i", 0.2862, 0.9642, 0.7489], ["S", "2i", 0.4628, 0.3288, 0.7968], ["Cl", "2i", 0.0747, 0.1306, 0.4028]], "relaxed_in": "r²SCAN+rVV10", "starting_structure": "a measured one from the Crystallography Open Database"}, "ground_state": {"method": "r²SCAN+rVV10", "program": "dft", "energy_above_hull_meV_per_atom": 325, "magnetic_order": "none"}, "notes_on_the_results": {"notes": ["Electrons, whose edge lies at the zone-boundary point k = (0.5, 0, 0): 2.13 mₑ at 3° from a, 31.5 at 3° from the normal to the ac plane and 1100 normal to the ab plane, with a harmonic mean of 5.96. Their density-of-states mass, with all bands and valleys, is 6.40 mₑ. At the edge's own wavevector, the next band lies 0.31 eV higher. Among the states within 0.1 eV of the edge, that vertical distance falls to about 0.18 eV.", "Holes, whose edge lies at Γ: 10.6 mₑ at 19° from a, 23.6 at 20° from the normal to the ac plane and 230 at 3° from the normal to the ab plane, with a harmonic mean of 21.3. Their density-of-states mass, with all bands and valleys, is 8.77 mₑ. At the edge's own wavevector, the next band lies 0.28 eV lower. Among the states within 0.1 eV of the edge, that vertical distance falls to about 0.22 eV.", "The remaining notes are on the crystal's structure and ground state.", "Its volume ends 7% smaller than in the measured structure from which it began. The calculation leaves out thermal and zero-point expansion."], "on_the_method": {"known_error": "We have no test on crystals of molecules or on bands as narrow as its electrons' and holes', whose masses depend strongly on the functional, and whose real carriers often hop as small polarons."}}, "run_times": {"this_property": ["r²SCAN+rVV10 single point with band energies, 4 runs (58 atoms, 18 k-points): from 19 s (bands at 53 k-points) to 64 s (bands at 214 k-points) on 16 vCPUs (Intel Xeon), summing to 3.2 min.", "BoltzTraP2, band interpolation and Boltzmann transport (58 atoms, 4 bands, 227 irreducible k-points): 2 s on 4 vCPUs (Intel Xeon).", "Together these used 52 vCPU-minutes."]}}